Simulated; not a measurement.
{"material": "amorphous Al₇₆Ti₂₄ oxide", "family": "silicate glasses and oxynitrides", "design": {"base": "Al", "second": "Ti", "second_percent": 24, "third": null, "third_percent": 0, "fourth": null, "fourth_percent": 0, "nitrogen": 0}, "nominal_atomic_percent": {"Al": 29.01, "O": 61.83, "Ti": 9.16}, "method": "One cell of this glass, which learned potentials quenched from the melt and DFT then relaxed. One cell's values scatter about the glass's. Springs kept the hot anions from pairing. So fast a quench leaves more disorder than a real glass has, and the composition may really crystallise or unmix. VASP then calculated the cells in r²SCAN+rVV10 at one k-point, without spin. A learned potential proposes how the ions follow a strain or a field, and directions in which it slides are pinned. That can leave one cell's modulus a fifth too high. The moduli are Voigt's averages, an upper bound. Neighbours are counted within 1.32 times the cation's usual distance to its three nearest anions, and their means are over the cations. The mean bond length averages each kind of bond's median. The formation energy is from the elements' crystals and molecules, with no correction. The electrons' responses are plain r²SCAN's. The spectrum is of independent electrons on a finer mesh, with the empty bands raised by HSE06's shift. Tauc's line is fitted where α is 30,000 to 200,000 per cm, and no gap is given where it ends well below the cells' lowest transitions. The index is at 633 nm, from ε∞ in a finite field, with that spectrum's dispersion.", "check_against_measurements": {"summary": "Against measurements on dense films and bulk glasses of oxides and oxynitrides, this method's mean error, and its root-mean-square error in a change, were: density 1% low and 5% (45 cases); Young's modulus 18% low and 21% (29 cases); index 1% high and 3% (34 cases); dielectric constant κ 3% low and 37% (76 cases); Tauc gap 13% low and 23% (31 cases, and 1 with no value). Over amorphous materials of all sorts, they were 1% high and 2% for 50 bond lengths, and 1% high and 13% for 53 coordination numbers. No formation energy or thermal conductivity was compared.", "properties": {"density": {"bar": "met", "least_change_taken_as_resolved": "12%"}, "Young's modulus": {"bar": "missed, with an error in a change of 21% (23% among films), against a bar of 11% and 64% for predicting no change", "least_change_taken_as_resolved": "26%"}, "refractive index": {"bar": "missed, with an error in a change of 4.1% among films, against a bar of 3.5% and 19% for predicting no change", "least_change_taken_as_resolved": "7%"}, "dielectric constant κ": {"bar": "missed, with an error in a change of 37% (45% among films), against a bar of 15% and 90% for predicting no change", "least_change_taken_as_resolved": "45%"}, "Tauc gap": {"bar": "missed, with an error in a change of 23%, against a bar of 9% and 39% for predicting no change", "least_change_taken_as_resolved": "26%"}, "mean bond length": {"bar": "missed, with an error in a change of 2.7% among films, against a bar of 2% and 22% for predicting no change", "least_change_taken_as_resolved": "4%"}, "mean coordination number": {"bar": "missed, with an error in a change of 13% (15% among films), against a bar of 10% and 69% for predicting no change", "least_change_taken_as_resolved": "17%"}}}, "atoms_in_the_cell": {"Al": 28, "O": 60, "Ti": 9}, "density_g_per_cm3": 3.417, "youngs_modulus_gpa": 117.715, "mean_coordination": 4.811, "mean_bond_length_angstrom": 1.84, "formation_energy_ev_per_atom": -3.226, "static_dielectric_constant": 12.499, "refractive_index": 1.874, "tauc_gap_ev": 4.448, "bulk_modulus_gpa": 117.266, "shear_modulus_gpa": 44.164, "electronic_dielectric_constant": 3.405, "hse06_gap_between_levels_at_gamma_ev": 4.52, "failures": [], "structure_from_the_learned_potential": {"cubic_cell_side_angstrom": 10.151, "positions_angstrom": {"Al": [[1.681, 7.107, 6.818], [9.831, 5.474, 10.013], [6.596, 8.43, 6.657], [0.985, 2.925, 0.147], [4.539, 6.39, 1.486], [3.777, 4.528, 9.552], [4.033, 0.027, 6.151], [3.09, 1.526, 4.001], [8.512, 3.023, 4.65], [7.767, 6.685, 1.808], [0.577, 0.755, 3.59], [0.664, 3.813, 3.486], [6.67, 4.357, 0.52], [8.946, 3.328, 1.78], [0.824, 6.716, 2.449], [2.101, 7.288, 9.815], [5.996, 1.282, 7.925], [8.43, 0.786, 10.114], [9.552, 8.595, 5.399], [7.797, 0.311, 4.475], [8.742, 1.93, 7.378], [2.972, 9.394, 1.764], [5.767, 8.23, 3.732], [5.85, 9.083, 0.773], [3.757, 3.452, 1.807], [3.045, 5.025, 4.049], [2.605, 8.148, 4.341], [1.147, 0.589, 6.764]], "O": [[4.109, 1.699, 5.518], [9.986, 9.463, 6.953], [3.49, 6.213, 0.03], [0.497, 3.904, 1.625], [2.715, 10.119, 7.399], [2.493, 8.901, 0.123], [5.0, 3.787, 0.456], [2.359, 3.022, 7.107], [5.41, 8.092, 9.482], [3.967, 5.094, 2.531], [4.496, 2.089, 2.737], [2.455, 3.242, 3.575], [3.449, 6.664, 4.675], [2.112, 0.595, 2.643], [4.373, 0.085, 0.911], [4.446, 1.612, 8.637], [5.424, 7.861, 5.423], [4.754, 8.044, 2.18], [7.606, 8.498, 8.128], [1.358, 5.498, 3.599], [6.8, 5.011, 9.022], [6.331, 6.508, 7.169], [6.909, 6.837, 3.463], [6.191, 5.976, 1.105], [8.828, 4.336, 3.381], [9.112, 6.853, 5.619], [7.644, 1.212, 8.544], [3.649, 9.548, 4.523], [7.764, 9.03, 5.51], [0.036, 3.586, 5.315], [0.529, 4.235, 9.079], [1.851, 1.363, 9.816], [9.418, 2.152, 0.422], [2.656, 3.583, 0.407], [0.279, 1.837, 7.62], [7.44, 4.54, 5.366], [9.534, 9.608, 9.814], [2.027, 8.061, 2.674], [9.809, 2.194, 3.228], [0.867, 6.533, 0.699], [6.073, 2.895, 7.12], [7.162, 2.95, 1.513], [8.886, 6.69, 9.119], [5.609, 9.98, 6.959], [8.34, 1.552, 5.746], [3.401, 7.31, 7.213], [1.077, 7.55, 8.394], [4.265, 4.765, 7.883], [6.928, 0.435, 0.848], [9.478, 9.754, 3.978], [7.275, 1.921, 3.729], [6.423, 9.838, 3.357], [8.658, 3.715, 7.515], [4.183, 4.523, 5.401], [7.404, 8.053, 0.782], [1.229, 8.097, 5.407], [9.269, 6.864, 2.799], [1.527, 0.989, 5.068], [8.433, 5.032, 0.913], [1.384, 5.427, 6.661]], "Ti": [[6.213, 1.479, 2.321], [0.684, 3.866, 7.076], [6.854, 7.032, 9.219], [7.043, 4.466, 7.246], [4.528, 6.321, 6.327], [9.46, 8.439, 8.535], [3.178, 0.421, 9.332], [4.06, 3.236, 6.714], [8.299, 5.931, 4.374]]}}, "structure_relaxed_by_dft": {"cubic_cell_side_angstrom": 10.142, "positions_angstrom": {"Al": [[1.683, 7.099, 6.806], [9.834, 5.467, 10.005], [6.583, 8.421, 6.644], [0.987, 2.915, 0.136], [4.533, 6.367, 1.492], [3.774, 4.511, 9.545], [4.032, 0.02, 6.147], [3.091, 1.512, 4.006], [8.479, 3.027, 4.634], [7.764, 6.655, 1.823], [0.574, 0.758, 3.578], [0.654, 3.81, 3.48], [6.663, 4.353, 0.524], [8.941, 3.316, 1.767], [0.825, 6.715, 2.447], [2.11, 7.28, 9.803], [5.996, 1.275, 7.919], [8.434, 0.783, 10.097], [9.539, 8.593, 5.39], [7.779, 0.313, 4.455], [8.722, 1.942, 7.362], [2.966, 9.402, 1.764], [5.777, 8.214, 3.724], [5.852, 9.067, 0.799], [3.745, 3.442, 1.815], [3.03, 5.017, 4.053], [2.601, 8.16, 4.332], [1.145, 0.598, 6.759]], "O": [[4.116, 1.696, 5.525], [9.975, 9.459, 6.951], [3.492, 6.199, 0.03], [0.501, 3.905, 1.616], [2.709, 10.119, 7.387], [2.516, 8.892, 0.12], [4.993, 3.789, 0.471], [2.353, 3.006, 7.075], [5.422, 8.096, 9.483], [3.943, 5.087, 2.536], [4.488, 2.088, 2.747], [2.447, 3.239, 3.591], [3.42, 6.664, 4.679], [2.105, 0.602, 2.635], [4.393, 0.085, 0.953], [4.463, 1.589, 8.665], [5.391, 7.879, 5.408], [4.759, 8.015, 2.188], [7.611, 8.485, 8.105], [1.343, 5.495, 3.601], [6.768, 5.035, 9.019], [6.317, 6.519, 7.137], [6.916, 6.828, 3.487], [6.191, 5.941, 1.167], [8.796, 4.333, 3.361], [9.124, 6.849, 5.643], [7.643, 1.209, 8.536], [3.625, 9.574, 4.508], [7.75, 9.02, 5.494], [0.01, 3.598, 5.308], [0.543, 4.237, 9.061], [1.839, 1.348, 9.782], [9.42, 2.151, 0.405], [2.656, 3.557, 0.402], [0.267, 1.844, 7.606], [7.441, 4.53, 5.369], [9.536, 9.584, 9.827], [2.029, 8.056, 2.666], [9.79, 2.197, 3.219], [0.873, 6.531, 0.698], [6.067, 2.894, 7.126], [7.163, 2.934, 1.485], [8.881, 6.683, 9.112], [5.601, 9.966, 6.961], [8.305, 1.561, 5.734], [3.403, 7.326, 7.21], [1.079, 7.527, 8.386], [4.254, 4.748, 7.875], [6.941, 0.416, 0.843], [9.466, 9.748, 3.966], [7.252, 1.921, 3.703], [6.412, 9.823, 3.34], [8.636, 3.725, 7.529], [4.191, 4.529, 5.386], [7.4, 8.028, 0.793], [1.23, 8.103, 5.403], [9.263, 6.858, 2.803], [1.51, 1.002, 5.065], [8.431, 5.017, 0.9], [1.415, 5.417, 6.637]], "Ti": [[6.196, 1.473, 2.288], [0.689, 3.861, 7.062], [6.873, 7.041, 9.21], [7.03, 4.476, 7.245], [4.515, 6.327, 6.305], [9.46, 8.434, 8.528], [3.181, 0.412, 9.317], [4.058, 3.241, 6.692], [8.309, 5.929, 4.386]]}}, "run_times": ["melt and quench on the learned potential PET-MAD-S 1.6 (with VASP's single points, to correct its pressure), 6 runs (97 to 102 atoms): 4,474 to 6,767 s each on 4 vCPUs (AMD EPYC).", "r²SCAN+rVV10 relaxation in VASP, 6 runs (97 to 102 atoms): 310 to 1,076 s each on 16 vCPUs (AMD EPYC).", "r²SCAN response to a field in VASP, 4 runs (97 to 102 atoms): 713 to 1,248 s each on 16 vCPUs (AMD EPYC).", "r²SCAN+rVV10 force constants in VASP, 4 runs (97 to 102 atoms): 474 to 1,117 s each on 16 vCPUs (AMD EPYC, Intel Xeon).", "r²SCAN+rVV10 elastic constants in VASP, 6 runs (97 to 102 atoms): 678 to 1,417 s each on 16 vCPUs (AMD EPYC).", "HSE06 levels in VASP, 4 runs (97 to 102 atoms): 96 to 188 s each on 16 vCPUs (AMD EPYC, Intel Xeon).", "r²SCAN optical spectrum in VASP, 4 runs (97 to 102 atoms): 325 to 619 s each on 16 vCPUs (AMD EPYC)."]}